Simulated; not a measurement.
{"formula": "LiSr2MnH6", "space_group": "Fm-3m", "property": "effective masses", "method": {"name": "r²SCAN without spin–orbit coupling or phonons, as the bare bands' conductivity masses, averaged over each edge's carriers at 300 K", "program": "The DFT code and BoltzTraP2 26.3.1"}, "notes": ["The distance to the next band is the least at one k-point, among the states within 0.1 eV of the edge.", "Coordinates of k are in the reciprocal axes of the conventional cell.", "The remaining notes are on the crystal's structure and ground state.", "The gap in r²SCAN is typically 20 to 30% too narrow, by our tests."], "caution": "Some of these results are doubtful; see the notes after them.", "structure": {"cell": {"a": 7.476}, "sites": [["Li", "4a", 0, 0, 0], ["Sr", "8c", 0.25, 0.25, 0.25], ["Mn", "4b", 0.5, 0.5, 0.5], ["H", "24e", 0.2678, 0, 0]], "relaxed_in": "r²SCAN", "starting_structure": "a calculated one from the Open Quantum Materials Database"}, "values": {"electron_mass_mₑ": 2.6, "electron_density_of_states_mass_mₑ": 5.4, "effective_density_of_conduction_states_at_300_K_per_cm3": 3.2e+20, "conduction_bottom_at": "X", "distance_to_the_next_conduction_band_eV": 0.73, "hole_mass_mₑ": 16, "hole_density_of_states_mass_mₑ": 33, "effective_density_of_valence_states_at_300_K_per_cm3": 4.7e+21, "valence_top_at": "Γ", "distance_to_the_next_valence_band_eV": 0.0}, "ground_state": {"method": "r²SCAN", "program": "dft", "energy_above_hull_meV_per_atom": 40, "magnetic_order": "none"}, "notes_on_the_results": {"notes": ["Three bands meet at the valence top, to within 5 meV.", "HSE06 puts the conduction bottom near k = (1, 0.2, 0.2), so the electrons' masses may differ from these.", "The gap of these bands, 1.58 eV, is well under HSE06's with spin–orbit coupling, 3.32, but HSE06 can overstate the gaps of such compounds, so either may be the nearer."], "on_the_method": {"known_error": "We have no test on bands as narrow as its holes', whose masses depend strongly on the functional, and whose real carriers often hop as small polarons."}}, "run_times": {"this_property": ["r²SCAN single point with band energies, 4 runs (10 atoms, 5×5×5 k-mesh): from 5 s (bands at 1 k-point) to 12 s (bands at 147 k-points) on 4 vCPUs (Intel Xeon), summing to 32 s.", "r²SCAN single point with band energies, 2 runs (10 atoms, 5×5×5 k-mesh, bands at 320 k-points): 4 to 6 s each on 16 vCPUs.", "BoltzTraP2, band interpolation and Boltzmann transport (10 atoms, 4 bands, 215 irreducible k-points): 7 s on 4 vCPUs (AMD EPYC).", "Together these used 5.3 vCPU-minutes."]}}